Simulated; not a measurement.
{"property": "core-level binding energies and their shifts (XPS)", "surface": "hydroxylated monoclinic ZrO₂(001), with 7.5 bridging OH per nm²", "species": "What this step leaves on the surface.", "step": "First ligand exchange, on hydroxylated monoclinic ZrO₂(001), with 7.5 bridging OH per nm²: Zr(NMe₂)₄ binds at O–H and loses NMe₂ as HNMe₂", "equation": "O–H* + Zr(NMe₂)₄ → O–Zr(NMe₂)₃* + HNMe₂", "notation": "A star marks what is bound to the surface. NMe₂ is dimethylamido.", "molecules": ["Zr(NMe₂)₄, tetrakis(dimethylamido)zirconium (TDMAZ)", "HNMe₂, dimethylamine"], "structure_from": "r²SCAN+rVV10 in our DFT code relaxed it, after a search with a learned potential. In that functional the step's energy is -2.80 eV, where a negative one is downhill. That doesn't show that the step occurs, and the product may have lower forms.", "series": ["Core levels after a step on several surfaces: Zr(NMe₂)₄ binds at X–H and loses NMe₂ as HNMe₂, changing the surface", "Core levels after a step on hydroxylated monoclinic ZrO₂(001), with 7.5 bridging OH per nm²: M(NMe₂)₄ binds at O–H and loses NMe₂ as HNMe₂, changing the central atom M", "Core levels after a step on hydroxylated monoclinic ZrO₂(001), with 7.5 bridging OH per nm²: ZrL₄ binds at O–H and loses L as HL, changing the ligand L", "Core levels after a step on hydroxylated monoclinic ZrO₂(001), with 7.5 bridging OH per nm²: a precursor of Zr binds at O–H and loses NMe₂ as HNMe₂, changing the rest of the precursor", "Core levels after a step on hydroxylated monoclinic ZrO₂(001), with 7.5 bridging OH per nm²: Zr(NMe₂)₄ loses one NMe₂ after another, the first as it arrives from the gas, changing the number of ligands already lost"], "slab": "The slab was cut from the bulk crystal, with 4 trilayers, of which the lowest is held. Water was split on it, at places that were sought with the learned potential PET-MAD and ranked in r²SCAN+rVV10. Its back has the same ending, which is held too. Here its cell has 72 O, 33 Zr, 33 H, 6 C and 3 N in all, on 1.07 nm², which makes 0.93 of the added species per nm².", "definition": "A binding energy is the energy that takes one electron out of that atom's core shell, with the other electrons relaxed and the nuclei held, as in the main line of an X-ray photoelectron spectrum (XPS). It counts from the clean face's vacuum level, with the substrate's own lines held where they are on the clean face, as spectra are aligned in practice. A measured spectrum counts from the sample's Fermi level, and so lies several eV lower, so it's the distances between the lines here, the substrate's included, that compare with one. A shift is this line less the other, so that a positive one is a higher binding energy. Its initial-state part is the change in the depth of the shell's Kohn–Sham level without a hole, and its final-state part is the rest, which is negative where the hole is better screened. Satellites, multiplets and vibrations are left out.", "method": "Plane-wave PAW DFT in VASP 6.6.1, in r²SCAN, HSE06 and PBEsol, all on that one structure, with a cutoff of 450 eV, real-space projectors, Gaussian smearing of 0.05 eV, the Γ point, and the Coulomb kernel cut off across the vacuum. The PAW files are O, Zr_sv, H, C and N_GW. Each energy is the difference of two self-consistent total energies, with and without the hole (ΔSCF). The hole is spherical and has no spin, and the rest of the core is frozen. The runs have no spin. The electron leaves the slab. Our own classical correction turns the thin slab, with a hole in every cell, into a thick solid with one hole. It treats the hole as a charge in a layered dielectric (after Komsa and Pasquarello, Phys. Rev. Lett. 110, 095505, 2013), whose permittivity is the slab's own answer to a field in r²SCAN. With a hole the bands' fillings are held, with few or no empty bands, so VASP's warnings of too few bands and of their order are expected. The energy is minimised until a step gains under 3 meV, or for at most 16 steps (twice, if those still gain over 30), in PBEsol from the ground state's orbitals, and then in each other functional from the last one's. That aims at the state which grows out of the ground state, though where the hole pulls an empty level down, electrons can drift into it. Charges are Bader's, from critic2, and count the hole's own. They're only a rough guide to a shift, since a hole makes its atom's basin swell, and the border between two atoms of one element moves easily. So a species' gain of Bader electrons overstates what the hole draws from the slab, most of all where its atom is bonded to the surface. A bond here is a distance within about 0.4 Å of the sum of two covalent radii.", "scale": "The calculation gives only differences, so each functional is made to match one measured line of each element, which no shift depends on: Zr 3d5/2 at 178.8 eV from the Fermi level in zirconium (as given by the X-Ray Data Booklet), with HSE06 made to match r²SCAN on ZrCl4 gas instead; N 1s at 405.52 eV in NH3 gas (as given by Jana and Herbert, 2023); C 1s at 290.84 eV in CH4 gas (as given by Wang and Chong, 2025); O 1s at 539.9 eV in H2O gas (as given by Ozaki et al., 2016). ", "known_errors": "Our lab check was on OH, water and small molecules on oxides, half of them on TiO₂. r²SCAN missed 14 measured shifts between two lines of one element in one sample by 0.30 eV on average, or 11% of their mean size (HSE06 by 0.31 eV and PBEsol by 0.29 eV), and by 1.1 at most, and had the right sign in 14 of the 14 of 0.2 eV or more. It missed 4 distances between lines of unlike elements by 0.34 eV on average, or 0.16% (HSE06 by 0.26 eV and PBEsol by 0.53 eV), and by 0.5 at most. That met our own marks. It had no case like this one, with such a species on this sort of substrate, so these values' errors may be larger. A transition metal's own line in a compound is less sure: r²SCAN missed 6 measured shifts of Ti, Cr, Fe and Co between gases by 0.45 eV on average, or 18% (HSE06 by 0.30 eV). The scale of Zr is set in a metallic crystal, and carries over to other materials less well. On such scales r²SCAN's binding energies of gases were off from measurements by -0.1 to +0.1 eV for Sn, -1.2 to -0.3 eV for Ti, -1.1 to -0.3 eV for Cr, +0.3 to +0.4 eV for Fe and +0.2 to +0.9 eV for Co (at most 0.3%), and no other element was tested. A distance between such a line and another element's has that error too, and shifts between like compounds should be surer. On the molecules by which we chose the PAW files, r²SCAN's shifts differed on average from those of all-electron PySCF, whose whole core relaxes, by 0.05 eV for Zr (2%; 4 molecules; 0.05 eV in the final-state part alone), 0.04 eV for N (1%; 8 molecules; 0.02 eV in the final-state part alone), 0.05 eV for C (1%; 10 molecules; 0.03 eV in the final-state part alone) and 0.03 eV for O (2%; 8 molecules; 0.05 eV in the final-state part alone). In tests on a few insulators and semiconductors, a line moved by 0.03 eV on average and 0.16 at most with the holes twice as far apart, at the same coverage (21 holes, in PBEsol); by 0.03 eV on average and 0.10 at most with a thicker slab (9 holes, in PBEsol); by 0.01 eV on average and 0.08 at most with a finer k-mesh (15 holes, in PBEsol); by 0.03 eV on average and 0.13 at most with a cutoff of 600 eV and exact projectors (9 holes, in r²SCAN). Between our thin slabs of one compound, the distance of the substrate's own lines from each other varies by up to about 0.4 eV (0.7 in SrTiO₃). No shift of a surface species from a free molecule was checked against measurements, and such a one also has the error of the face's vacuum level. The lines are for this coverage, and include the field of the species in the other cells. In three PBEsol tests outside metals, a quarter of the coverage moved a line by 0.14 to 0.37 eV, or 14 to 27% of the species' change to the vacuum level. A line also depends on its structure: bonds 0.02 Å shorter moved one molecule's Hf 4f by 0.22 eV.", "doubts_on_the_structure": ["Each line's atom is described by its bonds in the structure that was used."], "substrate": {"about": "Its own lines are of a hole on one atom near the clean slab's middle, which is only 5 Å under its outermost atoms, moved by their initial-state shifts to the mean of that element's atoms there.", "binding_energy_eV": {"Zr 3d5/2": {"r²SCAN": 186.62, "HSE06": 186.68, "PBEsol": 186.25}, "O 1s": {"r²SCAN": 535.02, "HSE06": 535.05, "PBEsol": 535.13}}, "standard_deviation_of_those_atoms'_levels_in_r²SCAN_eV": {"Zr": 0.03, "O": 0.14}, "electronic_permittivity_in_the_slab's_middle_in_r²SCAN": 4.6, "change_of_the_vacuum_level_from_the_clean_face's_in_r²SCAN_eV": -0.48}, "lines": [{"line": "Zr 3d5/2", "atom": "Zr1", "which_is": "Zr in C6H18N3Zr, bonded to 3 N, and to 3 O of the surface", "atoms_like_it_with_itself": 1, "bond_lengths_ang": {"N": [2.08, 2.09, 2.2], "surface O": [2.16, 2.23, 2.28]}, "height_over_the_clean_face's_outermost_heavy_atom_ang": 1.2, "binding_energy_eV": {"r²SCAN": 185.64, "HSE06": 185.65, "PBEsol": 185.3}, "shifts": [{"from": "the substrate's own line", "eV": {"r²SCAN": -0.98, "HSE06": -1.02, "PBEsol": -0.94}, "initial-state_part_in_r²SCAN_eV": -0.98, "final-state_part_in_r²SCAN_eV": 0.0}, {"from": "free Zr(NMe2)4's Zr bonded to 4 N", "eV": {"r²SCAN": 0.42, "HSE06": 0.43, "PBEsol": 0.37}, "initial-state_part_in_r²SCAN_eV": 1.27, "final-state_part_in_r²SCAN_eV": -0.85}], "in_r²SCAN": {"bader_charge_without_and_with_the_hole_e": [2.5, 2.46], "species'_gain_of_bader_electrons_with_the_hole": 0.32, "correction_for_the_hole's_images_already_included_eV": 3.47}}, {"line": "N 1s", "atom": "N2", "which_is": "N in C6H18N3Zr, bonded to 2 C and Zr, and to Zr of the surface", "atoms_like_it_with_itself": 1, "bond_lengths_ang": {"C": [1.47, 1.47], "Zr": [2.2], "surface Zr": [2.52]}, "height_over_the_clean_face's_outermost_heavy_atom_ang": 1.3, "binding_energy_eV": {"r²SCAN": 402.81, "HSE06": 402.91, "PBEsol": 402.95}, "shifts": [{"from": "free Zr(NMe2)4's N bonded to 2 C and Zr", "eV": {"r²SCAN": -0.04, "HSE06": 0.03, "PBEsol": -0.07}, "initial-state_part_in_r²SCAN_eV": 0.96, "final-state_part_in_r²SCAN_eV": -1.0}], "in_r²SCAN": {"bader_charge_without_and_with_the_hole_e": [-1.29, -1.21], "species'_gain_of_bader_electrons_with_the_hole": 0.2, "correction_for_the_hole's_images_already_included_eV": 3.42}}, {"line": "C 1s", "atom": "C3", "which_is": "C in C6H18N3Zr, bonded to 3 H and N", "atoms_like_it_with_itself": 6, "bond_lengths_ang": {"H": [1.1, 1.1, 1.1], "N": [1.44]}, "height_over_the_clean_face's_outermost_heavy_atom_ang": 2.5, "binding_energy_eV": {"r²SCAN": 290.43, "HSE06": 290.48, "PBEsol": 290.38}, "shifts": [{"from": "free Zr(NMe2)4's C bonded to 3 H and N (the mean of 8 such atoms, at 290.89 eV in r²SCAN, which lie from 290.81 to 290.98)", "eV": {"r²SCAN": -0.46, "HSE06": -0.44, "PBEsol": -0.48}, "initial-state_part_in_r²SCAN_eV": 0.54, "final-state_part_in_r²SCAN_eV": -1.0}], "in_r²SCAN": {"bader_charge_without_and_with_the_hole_e": [0.43, -0.73], "species'_gain_of_bader_electrons_with_the_hole": 0.12, "range_of_the_like_atoms'_initial-state_shifts_from_this_one_eV": [-0.3, 0.18], "correction_for_the_hole's_images_already_included_eV": 3.57}}, {"line": "N 1s", "atom": "N4", "which_is": "N in C6H18N3Zr, bonded to 2 C and Zr", "atoms_like_it_with_itself": 2, "bond_lengths_ang": {"C": [1.44, 1.45], "Zr": [2.09]}, "height_over_the_clean_face's_outermost_heavy_atom_ang": 2.6, "binding_energy_eV": {"r²SCAN": 402.35, "HSE06": 402.41, "PBEsol": 402.52}, "shifts": [{"from": "free Zr(NMe2)4's N bonded to 2 C and Zr", "eV": {"r²SCAN": -0.49, "HSE06": -0.47, "PBEsol": -0.49}, "initial-state_part_in_r²SCAN_eV": 0.42, "final-state_part_in_r²SCAN_eV": -0.91}], "in_r²SCAN": {"bader_charge_without_and_with_the_hole_e": [-1.29, -1.21], "species'_gain_of_bader_electrons_with_the_hole": 0.17, "correction_for_the_hole's_images_already_included_eV": 3.59}}, {"line": "O 1s", "atom": "O5", "which_is": "surface O bonded to H and 2 Zr, and to Zr of the species", "atoms_like_it_with_itself": 1, "bond_lengths_ang": {"H": [0.96], "Zr": [2.18, 2.38], "species Zr": [2.23]}, "height_over_the_clean_face's_outermost_heavy_atom_ang": 0.0, "binding_energy_eV": {"r²SCAN": 536.86, "HSE06": 536.92, "PBEsol": 536.84}, "shifts": [{"from": "the substrate's own line", "eV": {"r²SCAN": 1.84, "HSE06": 1.87, "PBEsol": 1.71}, "initial-state_part_in_r²SCAN_eV": 0.83, "final-state_part_in_r²SCAN_eV": 1.01}], "in_r²SCAN": {"bader_charge_without_and_with_the_hole_e": [-1.34, -0.84], "correction_for_the_hole's_images_already_included_eV": 3.25}}, {"line": "Zr 3d5/2", "atom": "Zr6", "which_is": "surface Zr bonded to 6 O, and to N of the species", "atoms_like_it_with_itself": 1, "bond_lengths_ang": {"O": [2.03, 2.08, 2.15, 2.17, 2.17, 2.37], "species N": [2.52]}, "height_over_the_clean_face's_outermost_heavy_atom_ang": -1.0, "binding_energy_eV": {"r²SCAN": 186.48, "HSE06": 186.55, "PBEsol": 186.1}, "shifts": [{"from": "the substrate's own line", "eV": {"r²SCAN": -0.14, "HSE06": -0.13, "PBEsol": -0.14}, "initial-state_part_in_r²SCAN_eV": -0.15, "final-state_part_in_r²SCAN_eV": 0.01}], "in_r²SCAN": {"bader_charge_without_and_with_the_hole_e": [2.64, 2.66], "correction_for_the_hole's_images_already_included_eV": 3.17}}, {"line": "O 1s", "atom": "O7", "which_is": "surface O bonded to 2 Zr, and to Zr of the species", "atoms_like_it_with_itself": 2, "bond_lengths_ang": {"Zr": [2.05, 2.17], "species Zr": [2.16]}, "height_over_the_clean_face's_outermost_heavy_atom_ang": -0.7, "binding_energy_eV": {"r²SCAN": 534.6, "HSE06": 534.62, "PBEsol": 534.71}, "shifts": [{"from": "the substrate's own line", "eV": {"r²SCAN": -0.43, "HSE06": -0.43, "PBEsol": -0.42}, "initial-state_part_in_r²SCAN_eV": -0.46, "final-state_part_in_r²SCAN_eV": 0.03}], "in_r²SCAN": {"bader_charge_without_and_with_the_hole_e": [-1.32, -0.81], "range_of_the_like_atoms'_initial-state_shifts_from_this_one_eV": [0.0, 0.29], "correction_for_the_hole's_images_already_included_eV": 3.21}}], "agreement_of_the_functionals": {"shifts_whose_sign_they_agree_on": 7, "shifts_whose_sign_they_disagree_on": 0, "other_shifts_within_0.1_eV_of_zero_in_one_or_more": 1, "their_mean_span": "0.06 eV, or 10% of the shifts' mean size"}, "clean_face's_top_atoms'_binding_energies_in_r²SCAN_eV": ["O bonded to H and 2 Zr, 0.0 Å deep: 536.23", "Zr bonded to 6 O, 1.2 Å deep: 186.58", "Zr bonded to 7 O, 1.5 Å deep: 186.75", "O bonded to 2 Zr, 0.3 Å deep: 534.55", "O bonded to 3 Zr, 1.8 Å deep: 534.93", "O bonded to 4 Zr, 2.6 Å deep: 535.42", "O bonded to H and 2 Zr, 0.7 Å deep: 536.41"], "structure": {"about": "In Å, with z along the outward normal. The atoms with lines are numbered, and the rest of the species and the slab's nearest atoms follow.", "cell_ang": [[10.255, 0.0, 0.0], [0.0, 10.464, 0.0], [0.0, 0.0, 26.0]], "atoms": ["Zr1 0.00 0.00 0.00", "N2 -1.97 0.97 0.17", "C3 2.50 1.64 1.31", "N4 1.26 0.92 1.39", "O5 1.62 -1.04 -1.12", "Zr6 -2.69 0.51 -2.20", "O7 -0.87 -0.63 -1.87", "C -1.34 -2.77 0.67", "N -0.32 -1.80 0.99", "C 0.67 -2.39 1.86", "H -0.89 -3.71 0.30", "H -1.94 -3.04 1.56", "H -2.03 -2.39 -0.09", "H 0.22 -2.73 2.81", "H 1.46 -1.68 2.10", "H 1.13 -3.27 1.39", "C -2.88 0.39 1.17", "C -1.79 2.37 0.56", "H -2.85 -0.70 1.15", "H -3.91 0.74 1.00", "H -2.59 0.70 2.18", "H -1.26 2.95 -0.20", "H -2.77 2.85 0.75", "H -1.23 2.47 1.50", "C 0.76 0.89 2.75", "H -0.18 0.32 2.81", "H 1.47 0.42 3.44", "H 0.55 1.90 3.14", "H 2.90 1.63 0.30", "H 2.39 2.70 1.62", "H 3.27 1.20 1.97", "H 2.12 -1.77 -0.74", "H -3.04 3.52 -0.78", "H -4.03 -1.04 -0.31", "O -4.28 1.54 -1.48", "Zr 0.22 -2.17 -2.68", "O -1.50 2.07 -2.87", "O -3.64 -1.14 -1.19", "O -3.31 -0.96 -3.68", "Zr 2.39 0.50 -2.46", "O 0.97 1.49 -1.43", "H -0.31 5.31 -1.39", "H 2.08 3.53 -0.71", "O -3.78 1.59 -4.00", "O -0.93 4.71 -1.86", "O -3.62 4.14 -1.22", "O 1.78 -0.97 -3.75", "O 1.05 -3.61 -1.48", "O 4.19 -0.48 -1.88", "H 4.84 0.23 -1.62", "O -0.54 -1.43 -4.61", "O -4.19 -3.71 -1.50", "O -1.49 -3.25 -2.98", "Zr 0.27 3.06 -2.67", "O 1.50 4.13 -1.20"]}, "run_times": ["the ground state of a slab in VASP, in PBEsol and then r²SCAN and then HSE06, with its answer to a field (147 atoms): 2,157 s on 16 vCPUs (Intel Xeon).", "a core hole of a slab in VASP, in PBEsol and then r²SCAN and then HSE06, 7 runs (147 atoms): 1,267 to 2,160 s each on 16 vCPUs (AMD EPYC, Intel Xeon)."]}